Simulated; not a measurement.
{"formula": "TbCo2B2", "space_group": "I4/mmm", "property": "optical response and colour of a metal", "method": {"name": "r²SCAN", "program": "our DFT code", "known_error": "In our tests on 21 metals, its reflectance near 633 nm missed the measured one by 4 percentage points in the median, but by 19 to 28 in copper, TiN and AuAl₂, and in an earlier test by 38 in VN."}, "notes": ["The spectrum is that of independent particles, without local fields or spin–orbit coupling. The free electrons' damping isn't calculated, but taken as 0.1 eV. The transitions between bands are smeared by 0.1 eV, and their lifetimes, which would smooth peaks and dips, are left out.", "A reflectance is a flat surface's at normal incidence, and the colour is that of its mirror reflection in daylight. They and ε are means over polarisations. The film is free-standing and has that mean ε, and the sunlight is AM1.5G. The sphere is far smaller than the wavelength, and a value for a range is a mean over photon energy. The dip is the lowest clear local minimum from 390 to 750 nm, and its place is only rough.", "The 4f electrons of Tb are held in the core, so every transition from or to them is missing.", "The lowest plasmon is taken as the first energy at which ε₁ rises through zero with an ε₂ under 2, or under 5 if that zero is sharp. The strongest peak of energy loss can lie far higher. Over 8 eV ε₁ often grazes zero, so the plasmon can be many eV wide, and another zero could have counted. Its energy hasn't been tested against measurement.", "The remaining notes are on the crystal's structure and ground state.", "Tb is calculated as trivalent, with its 4f electrons held in the core, so their moment and levels are left out. Its PAW file is pslibrary's, regenerated with an added f projector that was set by agreement with VASP."], "caution": "The crystal's structure or ground state is in some doubt; see the notes after the results.", "values": {"unscreened_plasma_energy_of_free_electrons_eV": 4.33, "least_unscreened_plasma_energy_over_polarisations_eV": 3.87, "polarisation_of_plasmon_and_onset": "along c", "lowest_plasmon_eV": 14.62, "interband_onset_eV": null, "reflectance_percent": {"450 nm": 41, "550 nm": 49, "633 nm": 50, "650 nm": 51}, "permittivity_at_633_nm": {"ε1": 2.6, "ε2": 16}, "dip_in_reflectance": {"wavelength_nm": 410, "reflectance_percent": 35}, "interband_ε2": {"0.5 eV": 19, "0.75 eV": 19, "1 eV": 30, "1.25 eV": 26, "1.5 eV": 18, "2 eV": 16, "3 eV": 8.8, "5 eV": 8.1}, "colour_CIELAB": {"L*": 75, "a*": 0, "b*": 9, "C*": 9}, "sunlight_absorbed_by_an_opaque_piece_percent": 47, "daylight_through_a_10_nm_film_percent": 30, "width_of_hyperbolic_range_eV": 0.0, "absorption_of_a_small_sphere_in_water_um2_per_um3": {"400 to 700 nm": 20, "700 to 1350 nm": 5.9}, "mean_interband_ε2_from_800_to_2500_nm": 23}, "structure": {"cell": {"a": 3.534, "c": 9.434}, "sites": [["Tb", "2a", 0, 0, 0], ["Co", "4d", 0, 0.5, 0.25], ["B", "4e", 0, 0, 0.3445]], "relaxed_in": "r²SCAN", "starting_structure": "a calculated one from the Materials Project"}, "ground_state": {"method": "r²SCAN", "program": "our DFT code", "energy_above_hull_meV_per_atom": 0, "magnetic_order_without_4f_moments": "none"}, "notes_on_the_results": {"notes": ["The free electrons' plasma energy is 4.33 eV (3.9 across c and 5.1 along c). The plasmon is given for light polarised along c, where the crystal conducts best. That polarisation's ε₁ first rises through zero at 0.87 eV, but with an ε₂ of 29 that is too damped to count as a plasmon. The lowest zero that is sharp, or has little loss, is the plasmon at 14.62 eV.", "Up to 8 eV, the mean ε₂ of the transitions between bands has local peaks of 30 at 1.0 eV and 11 at 4.6 eV. For light polarised along c, the ε₂ of the transitions between bands is already over 1 at 0.3 eV, the lowest energy that is looked at, so no onset is given. A clear window, in which it stays under 1 just above the plasmon, is looked for only where the plasmon lies under 5 eV.", "At 633 nm, by axis, ε is 6.0 + 20i across c and −4.2 + 7.9i along c. Depending on the polarisation, it reflects 49% across c and 53% along c, a contrast of 3 points by the unrounded values.", "Between 0.5 and 5 eV, a small sphere of it in water absorbs with its most prominent peak at 4.28 eV, where its cross-section for each volume is 39 μm² per μm³ and ε is −0.05 + 8.1i for the polarisation that absorbs most. By 5 eV that cross-section has risen further, to 59. The sphere's plasmon needs ε₁ near −3.5 and a small ε₂.", "From 0.94 eV to 2.19 eV, ε₁ is negative for one polarisation and positive for another, and that is the widest of several such stretches. But to count as hyperbolic it has to be larger in size than ε₂ in both, and no such range is 0.05 eV wide. Within that stretch it comes nearest at 1.96 eV, where ε is 6.0 + 20i across c and −4.2 + 7.9i along c.", "The remaining notes are on the crystal's structure and ground state.", "Learned potentials relaxed some other structures of this formula and put them higher, and DFT didn't calculate them, so one may still be lower."]}, "run_times": {"this_property": ["Our DFT code, r²SCAN single point with independent-particle optics (5 atoms, 972 k-points, 35 empty bands): 2.6 min on 4 vCPUs (AMD EPYC)."]}}